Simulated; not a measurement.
{"formula": "Li2ScPuTe4", "space_group": "P2/m", "property": "magnetic ground state among collinear orders", "method": {"name": "r²SCAN+rVV10", "program": "dft", "known_error": "On compounds of Ce, Yb and the actinides in our tests, it told rightly whether a magnet has a net moment or is an antiferromagnet in 29 of 41, and gave moments to 30 of 43 that have no magnetic order."}, "notes": ["The moments are spins alone, and a site's is that within a sphere whose radius is about 0.4 of its atom's shortest bond.", "The values with spin–orbit coupling rest on a further run, with no atom moved and the spins started along c. All the others leave it out. A small change in an actinide's spin doesn't show that the coupling matters little.", "A partly filled 5f shell has several states in r²SCAN, and a calculation can end in one that is up to 0.1 eV per atom above the lowest, with another gap and another ranking of the magnetic orders.", "The moments on plutonium are the spins alone, without the orbital moment, which opposes the spin and is usually as large or larger. The real moments on plutonium, and their order, may be quite different, or they may vanish. With five 5f electrons plutonium's real moment is about 1 μB at most, and with six it is zero, so a larger spin here doesn't mean a larger real moment.", "With moments on an open 5f shell, the gap in r²SCAN+rVV10 was typically one to two thirds of HSE06's in our tests, both without spin–orbit coupling, which may narrow them."], "caution": "Some of these results are doubtful; see the notes after them.", "structure": {"cell": {"a": 7.36, "b": 4.276, "c": 7.479, "beta": 109.43}, "sites": [["Li", "1a", 0, 0, 0], ["Li", "1f", 0, 0.5, 0.5], ["Sc", "1e", 0.5, 0.5, 0], ["Pu", "1g", 0.5, 0, 0.5], ["Te", "2m", 0.2533, 0, 0.7661], ["Te", "2n", 0.2448, 0.5, 0.2325]], "relaxed_in": "r²SCAN+rVV10", "starting_structure": "a calculated one from the Alexandria database"}, "values": {"magnetic_order": "antiferromagnetic", "kind_of_order_is_decided_in_this_method": true, "net_moment_μB_per_formula_unit": 0.0, "site_moments_μB": {"Pu": [4.94, -4.94]}, "with_spin_orbit": {"sizes_of_spin_moments_μB": {"Pu": 4.75}}, "without_it_on_the_same_k_points": {"sizes_of_spin_moments_μB": {"Pu": 4.94}}}, "ground_state": {"method": "r²SCAN+rVV10", "program": "dft", "energy_above_hull_meV_per_atom": 25}, "notes_on_the_results": {"notes": ["By their coarse meshes of k-points, the list's energies can be several meV off.", "Spins are opposed in all of the Pu–Pu pairs at 4.28 Å. The spins form alternating (011) layers, 3.7 Å apart.", "This is the lowest state found from 11 collinear starts. The list's distances and energies, per Pu, are from rougher runs with fewer k-points, on the structure relaxed from parallel spins. With the two compared states relaxed and with the full k-points, this state lies 7.9 meV per Pu below parallel spins. In rougher runs, whose k-points may differ, another magnetic order lies only 2.0 meV per Pu above the one that is given, and has a gap in r²SCAN+rVV10 that is about 0.3 eV narrower. The list leaves out further states, from −3.2 up."]}}